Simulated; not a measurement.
{"formula": "C4H16Mn2N2O14P2", "space_group": "P2_1/c", "property": "band gap and magnetic moments under pressure", "method": {"name": "r²SCAN+U+rVV10 (U = 1.7 eV on Mn), from cells of slightly less and more volume with the shape and atoms relaxed, at 0 K", "program": "dft", "known_error": "In our tests of r²SCAN on nine mostly stiff crystals without moments, the gap's dE/d ln V was on average 1.0 eV from the measured one and its dE/dP 7 meV per GPa, though a soft crystal's error per GPa can be many times that, and those tests say nothing of a magnet's slopes."}, "notes": ["The remaining notes are on the crystal's structure and ground state.", "In our tests on oxides of divalent Mn or Ni, the gap in r²SCAN with a U was mostly too narrow, by up to 1.8 eV.", "r²SCAN+U+rVV10 can choose the wrong magnetic order, or give one to a crystal that really has none."], "values": {"gap_slope_with_pressure_meV_per_GPa": -73.5, "gap_slope_with_log_volume_eV": 2.53, "least_direct_gap_slope_with_log_volume_eV": 2.55, "log_moment_slope_with_log_volume": 0.01, "hydrostatic_bulk_modulus_GPa": 34.4}, "structure": {"cell": {"a": 5.314, "b": 8.83, "c": 15.43, "beta": 102.1}, "sites": [["N", "4e", 0.0532, 0.073, 0.1166], ["H", "4e", -0.0007, 0.1839, 0.1022], ["H", "4e", 0.0898, 0.516, 0.3585], ["H", "4e", 0.1638, 0.6217, 0.5573], ["H", "4e", 0.208, 0.079, 0.1705], ["H", "4e", 0.281, 0.0525, 0.0221], ["H", "4e", 0.3392, 0.656, 0.8777], ["H", "4e", 0.4307, 0.1816, 0.4493], ["H", "4e", 0.3661, 0.7325, 0.7922], ["Mn", "4e", 0.2987, 0.5027, 0.1823], ["C", "4e", 0.0948, 0.5566, 0.9865], ["C", "4e", 0.1151, 0.5043, 0.5386], ["P", "4e", 0.1893, 0.2345, 0.3212], ["O", "4e", 0.0398, 0.608, 0.9087], ["O", "4e", 0.098, 0.7032, 0.2068], ["O", "4e", 0.2549, 0.1019, 0.8009], ["O", "4e", 0.2899, 0.5894, 0.0439], ["O", "4e", 0.254, 0.2191, 0.4272], ["O", "4e", 0.3502, 0.1199, 0.2827], ["O", "4e", 0.4712, 0.6965, 0.8484]], "relaxed_in": "r²SCAN+U+rVV10 (U = 1.7 eV on Mn)", "starting_structure": "a measured one from the Crystallography Open Database"}, "ground_state": {"method": "r²SCAN+U+rVV10", "program": "dft", "energy_above_hull_meV_per_atom": 56, "band_gap_eV": 2.55, "magnetic_order": "antiferromagnetic"}, "notes_on_the_results": {"notes": ["With 2% less and more volume (steps of 0.02 in ln V), and the shape and atoms relaxed, in the same magnetic order, the pressure changes by +0.72 and −0.66 GPa, which is a bulk modulus of 34.4 GPa. Each 1% of volume changes a by 0.39%, b by 0.49% and c by 0.17%, and the angles too.", "The r²SCAN+U+rVV10 gap changes by −48 meV when squeezed and by +54 meV when stretched, so dE/d ln V is 2.53 eV and dE/dP is −73.5 meV per GPa.", "The gap stays direct, so the least direct gap has nearly the same slope.", "The integral of the spin density's size, which is 0.25 μB per atom, changes by −0.01% when squeezed and by +0.01% when stretched, so d ln m/d ln V is 0.01."]}, "run_times": {"this_property": ["r²SCAN+U+rVV10 relaxation in a fixed cell, 7 runs (160 atoms, 36 k-points, spin-polarised): from 2.4 min (2 steps) to 9.8 min (7 steps) on 16 vCPUs, summing to 42 min.", "r²SCAN+U+rVV10 single point with band energies, 3 runs (160 atoms, 36 k-points, bands at 33 k-points, spin-polarised): 2.1 to 2.5 min each on 16 vCPUs (AMD EPYC), summing to 7.0 min.", "Together these used 13 vCPU-hours."]}}